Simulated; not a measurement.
{"series": "Loss of OH from W(OH)5Z as a radical, in the gas", "what_changes": "the ligand Z, which stays", "about": "These values are gathered from the members' own records, and the series may have further members that aren't given here. A pair of members is compared in the methods that have both. The methods disagree on it if two put it in opposite orders, each by more than any stated margin, and it's otherwise too close to tell if one is within that margin. Signs are counted likewise. A percentage is null where the mean size is within the margin. Agreement between methods doesn't show that they're right.", "quantities": [{"quantity": "the reaction's enthalpy at 298 K, in kJ/mol", "methods_and_checks": ["Single points, in Gaussian bases, on PBE0-D3(BJ) structures, with shared vibrational and spin–orbit terms. CCSD(T) is in a triple-zeta basis, with MP2's correction to quadruple zeta. A member may never have been made. The check that follows covers only the members that are marked as within it. On 30 measured transition metals' bond enthalpies (nearly all to F, Cl or methyl, and none of them to Zr or Hf), ωB97M-V is off by a mean of 18 kJ/mol (4.8%), and passes the marks that were set beforehand."], "members": [{"member": "WF(OH)5 (Z = F)", "ωB97M-V": 327.4, "PBE0-D3(BJ)": 330.6, "r²SCAN-D4": 359.8, "ωB97M(2)": 341.6, "CCSD(T)": 337.3}, {"member": "WCl(OH)5 (Z = Cl)", "ωB97M-V": 295.9, "PBE0-D3(BJ)": 302.4, "r²SCAN-D4": 330.1, "ωB97M(2)": 313.7, "CCSD(T)": 310.7}, {"member": "W(OH)6 (Z = OH, hydroxo)", "ωB97M-V": 309.0, "PBE0-D3(BJ)": 313.5, "r²SCAN-D4": 342.6, "ωB97M(2)": 325.8, "CCSD(T)": 322.1}], "agreement": {"margin": 4.0, "all methods": {"on_each_member's_sign": {"agree": 3, "disagree": 0}, "on_each_pair's_order": {"agree": 3, "disagree": 0}}, "PBE0-D3(BJ) against ωB97M-V": {"on_each_member's_sign": {"agree": 3, "disagree": 0}, "on_each_pair's_order": {"agree": 3, "disagree": 0}, "mean_difference": 4.73, "mean_absolute_difference_as_percent_of_the_mean_size": 1.5, "mean_absolute_difference_in_changes_between_members_as_percent_of_their_mean_size": 10.5}, "r²SCAN-D4 against ωB97M-V": {"on_each_member's_sign": {"agree": 3, "disagree": 0}, "on_each_pair's_order": {"agree": 3, "disagree": 0}, "mean_difference": 33.4, "mean_absolute_difference_as_percent_of_the_mean_size": 10.7, "mean_absolute_difference_in_changes_between_members_as_percent_of_their_mean_size": 5.7}, "ωB97M(2) against ωB97M-V": {"on_each_member's_sign": {"agree": 3, "disagree": 0}, "on_each_pair's_order": {"agree": 3, "disagree": 0}, "mean_difference": 16.3, "mean_absolute_difference_as_percent_of_the_mean_size": 5.2, "mean_absolute_difference_in_changes_between_members_as_percent_of_their_mean_size": 11.4}, "CCSD(T) against ωB97M-V": {"on_each_member's_sign": {"agree": 3, "disagree": 0}, "on_each_pair's_order": {"agree": 3, "disagree": 0}, "mean_difference": 12.6, "mean_absolute_difference_as_percent_of_the_mean_size": 4.1, "mean_absolute_difference_in_changes_between_members_as_percent_of_their_mean_size": 15.6}}}, {"quantity": "the length of the bond that breaks, in Å", "methods_and_checks": ["Relaxed in PBE0-D3(BJ), in the DFT code. On 33 measured gas-phase bond lengths, PBE0-D3(BJ) is off by a mean of 0.009 Å (0.5%), and passes the marks that were set beforehand."], "members": [{"member": "WF(OH)5 (Z = F)", "PBE0-D3(BJ)": 1.933}, {"member": "WCl(OH)5 (Z = Cl)", "PBE0-D3(BJ)": 1.928}, {"member": "W(OH)6 (Z = OH, hydroxo)", "PBE0-D3(BJ)": 1.937}]}]}